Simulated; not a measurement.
{"formula": "CdMnIn4Se8", "space_group": "P-4", "property": "Bader charges", "method": {"name": "r²SCAN+rVV10, with Bader's analysis of the density", "program": "our DFT code", "known_error": "In our tests on over 100 crystals, our DFT code's and VASP's mean charges of an element differed by 0.01 e in the median, and by about 0.3 e at most, in perchlorates, where our DFT code's match a calculation with all the electrons."}, "notes": ["Sites are numbered by element in the order of the structure's list, and are given only where an element's atoms differ by 0.05 e or more.", "A Bader charge is not an oxidation state: in a salt it's usually smaller, and in an alloy it also counts how the atoms share the space.", "Our own script averages the atoms' charges, and gives any maximum of the density on a bond between two like atoms of a non-metal or metalloid to those atoms.", "The remaining notes are on the crystal's structure and ground state.", "Without a U, the gap in r²SCAN+rVV10 of a compound with moments on an open d shell can be several times too narrow.", "r²SCAN+rVV10 can choose the wrong magnetic order, or give one to a crystal that really has none."], "values": {"mean_charges_e": {"Cd": 0.77, "Mn": 1.12, "In": 1.12, "Se": -0.8}, "charges_of_unlike_sites_e": {"Se1": -0.75, "Se2": -0.84}, "mean_basin_volumes_Å3": {"Cd": 21.7, "Mn": 15.6, "In": 20.9, "Se": 34.1}}, "structure": {"cell": {"a": 5.836, "c": 11.555}, "sites": [["Cd", "1a", 0, 0, 0], ["Mn", "1d", 0.5, 0.5, 0.5], ["In", "1b", 0, 0, 0.5], ["In", "1c", 0.5, 0.5, 0], ["In", "2g", 0, 0.5, 0.2515], ["Se", "4h", 0.2305, 0.2766, 0.8611], ["Se", "4h", 0.2339, 0.7259, 0.6321]], "relaxed_in": "r²SCAN+rVV10", "starting_structure": "a calculated one, made by putting other elements into a structure from the Materials Project or the Crystallography Open Database and relaxing it with the learned potential PET-OMat"}, "ground_state": {"method": "r²SCAN+rVV10", "program": "our DFT code", "energy_above_hull_meV_per_atom": 2, "magnetic_order": "antiferromagnetic"}, "run_times": {"this_property": ["Our DFT code, r²SCAN+rVV10 single point with Bader charges (28 atoms, 64 k-points, spin-polarised): 3.7 min on 16 vCPUs (Intel Xeon)."]}}